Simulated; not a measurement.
{"material": "amorphous Ta₅₂Bi₃₅Ge₁₃ oxide", "nominal_atomic_percent": {"Bi": 11.35, "Ge": 4.21, "O": 67.59, "Ta": 16.86}, "how_its_cells_were_made": "The learned potential PET-MAD-S 1.6 cooled 6 melts of about 99 atoms (starting temperature 4000 to 4500 K) at 88 to 99 K/ps, with its pressure corrected to DFT's, to 45% of their starting temperature, and then to 300 K in a few ps. VASP, in r²SCAN+rVV10 without spin, then relaxed each glass's atoms and volume at 0 K. Springs kept the hot anions from pairing. So fast a quench leaves more disorder than a real glass has, and the composition may really crystallise or unmix.", "cell": "Number 1 of 6. One cell's values scatter about the glass's.", "atoms_in_the_cell": {"Bi": 11, "Ge": 4, "O": 67, "Ta": 17}, "structure": {"method": "A learned potential's quench, last relaxed in r²SCAN+rVV10 by our DFT code.", "cubic_cell_side_angstrom": 11.251, "positions_angstrom": {"Bi": [[0.34, 7.49, 3.43], [2.28, 0.29, 4.11], [1.27, 2.74, 1.68], [6.36, 6.3, 2.81], [2.67, 5.56, 7.95], [0.41, 8.46, 10.82], [3.64, 9.02, 9.49], [2.7, 1.55, 9.17], [6.23, 10.0, 3.58], [10.12, 11.1, 1.54], [7.85, 1.5, 4.89]], "Ge": [[3.11, 3.54, 5.73], [5.49, 7.4, 6.13], [4.94, 10.96, 6.55], [9.4, 2.29, 10.81]], "O": [[8.6, 2.88, 2.44], [1.15, 0.12, 9.13], [5.51, 0.79, 1.01], [10.51, 10.34, 10.81], [9.62, 6.22, 6.66], [1.95, 4.77, 6.1], [7.72, 7.77, 2.14], [7.04, 4.31, 6.98], [5.05, 7.97, 3.34], [1.19, 10.21, 5.7], [6.24, 2.33, 3.36], [2.25, 8.63, 3.74], [7.16, 5.68, 0.66], [1.85, 8.06, 7.64], [3.8, 7.39, 5.65], [9.77, 1.42, 9.34], [7.75, 7.8, 7.66], [1.66, 3.95, 9.08], [10.6, 0.17, 7.01], [5.6, 8.54, 10.1], [7.77, 3.01, 11.18], [9.06, 3.78, 5.13], [3.55, 1.6, 2.64], [2.09, 6.38, 10.31], [0.34, 6.01, 8.3], [0.85, 7.53, 5.59], [4.61, 1.28, 7.32], [5.75, 3.44, 1.27], [6.29, 10.4, 7.58], [3.24, 9.34, 0.57], [10.92, 8.83, 8.74], [4.27, 3.97, 4.44], [1.21, 4.54, 0.49], [7.24, 1.72, 6.97], [4.42, 4.94, 10.76], [5.87, 2.97, 9.42], [9.6, 5.47, 1.69], [6.45, 6.19, 5.29], [1.75, 0.02, 1.59], [3.78, 11.09, 10.15], [8.49, 10.65, 5.41], [6.41, 8.82, 5.6], [3.72, 9.79, 7.42], [0.08, 3.96, 3.22], [3.29, 4.31, 1.94], [4.22, 3.81, 7.12], [8.51, 0.83, 0.42], [5.25, 7.17, 7.85], [4.18, 10.29, 2.56], [7.72, 0.33, 2.74], [8.71, 10.26, 8.52], [8.47, 5.82, 3.95], [10.74, 1.9, 0.74], [10.7, 9.34, 3.76], [2.83, 1.86, 0.07], [10.68, 0.75, 4.15], [9.83, 8.82, 6.39], [10.14, 3.85, 10.22], [2.51, 1.96, 5.43], [10.58, 6.57, 10.7], [4.39, 6.91, 1.2], [2.01, 7.11, 1.71], [8.21, 7.71, 10.43], [3.78, 10.3, 5.2], [10.25, 8.3, 1.32], [5.91, 0.3, 5.07], [6.79, 5.53, 9.39]], "Ta": [[3.52, 8.38, 2.24], [6.77, 7.39, 9.21], [7.91, 9.61, 7.0], [5.9, 2.82, 7.59], [11.07, 7.57, 7.24], [3.0, 5.71, 0.6], [10.53, 10.55, 5.25], [4.58, 3.11, 2.81], [8.21, 5.32, 5.86], [2.54, 8.81, 5.99], [6.27, 4.37, 10.82], [10.53, 11.03, 8.86], [8.9, 7.02, 0.82], [9.53, 4.26, 3.2], [0.32, 5.0, 10.04], [3.49, 0.12, 0.88], [7.07, 1.7, 1.51]]}}, "density": {"method": "The volume that VASP's r²SCAN+rVV10 gave after the learned potential's quench.", "known_error": "It was 4% from the measured density (root mean square) in 45 oxide glasses and dense films.", "g_per_cm3": 7.85}, "thermal_conductivity": {"method": "Calculated by the harmonic theory of Allen and Feldman, in r²SCAN+rVV10 without spin, by our plane-wave PAW DFT code. That relaxed the cell's atoms again at its volume, to 0.003 eV/Å, and found its force constants by perturbation theory, at 500 eV and Γ. They were interpolated to 4×4×4 wavevectors, with the long-ranged forces of the Born charges. A mode's diffusivity sums its couplings to the others by the heat flux, and we gave that sum's delta function a Gaussian's standard deviation of 1 meV, which is four spacings of the lower half of the modes. The modes have Bose–Einstein statistics, and the structure is frozen at every temperature. Anharmonicity, the long free paths of sound waves, any electrons' heat and a film's interfaces are left out.", "known_error": "It usually reads low, and it failed its check on films. For about 55 bulk oxide glasses at room temperature, it gave a median 0.8 of the measured value, and 0.65 to 1.1 for eight in ten. About a quarter of those were measured as diffusivities, which we multiplied by our own heat capacities. For 19 oxide and nitride films the median was 0.8 too, but that range was 0.5 to 1.6, and it predicted the changes between one laboratory's films no better than assuming none. In–Zn and In–Ga–Zn oxides read 0.45 to 0.75, and no oxide of Hf or Zr could be checked. Other temperatures are nearly unchecked, and the cold values can be much lower still, as Si₃N₄'s was at 100 K.", "at_300_k_w_per_m_k": 0.602, "along_x_y_and_z_at_300_k_w_per_m_k": [0.598, 0.596, 0.612], "by_temperature_w_per_m_k": {"100 K": 0.309, "150 K": 0.417, "200 K": 0.499, "250 K": 0.558, "300 K": 0.602, "400 K": 0.657, "500 K": 0.689, "600 K": 0.708}}, "dielectric_response": {"method": "Perturbation theory in r²SCAN+rVV10 by our DFT code, on a shifted 2×2×2 mesh, with the ions' part from the harmonic modes at Γ. One soft mode can dominate that part in a cell.", "known_error": "These weren't themselves checked against measurements. In 356 oxide cells both constants were a median 2% above those of a method in VASP, whose static constant erred by about 25% against measured oxides. That one was 1.6 to 1.8 times too high for five of nine films with much La or Zr, and only 0.4 to 0.6 of the four highest measured constants, those of Nb₂O₅, SrTa₂O₆, LaLuO₃ and a bismuth borate.", "electronic_dielectric_constant": 4.61, "static_dielectric_constant": 21.8, "mean_born_charges_e": {"Bi": 4.39, "Ge": 4.05, "O": -2.51, "Ta": 6.1}}, "run_times": ["r²SCAN+rVV10 relaxation, perturbation theory with a field and Allen–Feldman sums in our DFT code (99 atoms): 508 s on 16 vCPUs (AMD EPYC)."]}